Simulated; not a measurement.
{"formula": "BaGeSi3O9", "space_group": "P-6c2", "property": "point defect", "of": {"defect": "O vacancy", "site": ["O", "6k", 0.4075, 0.2635, 0.25]}, "method": {"name": "DD-RSH-CAM supercell at one k-point, with the atoms held where r²SCAN left them after a search in PBEsol, and corrected for its size", "program": "VASP 6.6.1, with our DFT code for the band gap and the permittivities, and pydefect 0.10.1 for the correction", "known_error": "Seven anion vacancies' levels were 0.2 eV from measured ones on average."}, "notes": ["Charges from +2 to 0 were calculated, in a supercell of 84 atoms whose images lie 9.6 Å apart. There, at one mean-value k-point, away from Γ, VASP relaxed nine defect structures with PBEsol, and then, with r²SCAN, the best at each charge that the defect held. A relaxation stops, often at its first step in the second functional, once it is predicted to gain under 4 meV more in the first or 8 meV in the second, and that gain is counted. One that runs out of steps may have up to 50 meV left. The size correction (after Kumagai and Oba) uses a static permittivity of 7.6 to 8.5 by axis. Of two sites it is on the one that is lowest at a charge of +2, by 0.16 eV in PBEsol. Its other charges were started only there, and on another site its levels may differ.", "In our tests on nine oxides of Zn, Cd or main-group metals, DD-RSH-CAM's gap was always wider than the measured one, by 0.7 eV on average. So this gap may be too wide, and levels may lie nearer one edge or both than is given.", "The remaining notes are on the crystal's structure and ground state.", "The gap in r²SCAN is typically 20 to 30% too narrow, by our tests."], "caution": "Some of these results are doubtful; see the notes after them.", "values": {"host_band_gap_eV": 8.44, "stable_charges": [2, 0], "further_charges_may_be_stable": true, "transition_levels": [{"charges": "+2/0", "above_valence_band_eV": 4.32, "below_conduction_band_eV": 4.12}]}, "structure": {"cell": {"a": 6.599, "c": 9.572}, "sites": [["Ba", "2a", 0, 0, 0], ["Ge", "2c", "1/3", "2/3", 0], ["Si", "6k", 0.4529, 0.039, 0.25], ["O", "6k", 0.4075, 0.2635, 0.25], ["O", "12l", 0.1013, 0.4281, 0.1097]], "relaxed_in": "r²SCAN", "starting_structure": "a calculated one from the Materials Cloud three-dimensional crystals database, as copied in the data set Massive Atomic Diversity"}, "ground_state": {"method": "r²SCAN", "program": "our DFT code", "energy_above_hull_meV_per_atom": 0, "magnetic_order": "none"}, "notes_on_the_results": {"notes": ["VASP then ran DD-RSH-CAM on three of the defect's structures and on the perfect cell, with the atoms held. Those are the states that were stable in r²SCAN or might become so, and the hybrid hasn't tested any other charge. The valence-band top is the perfect cell's highest level, moved by r²SCAN's step from its k-point to the true top, and the gap of 8.4 eV is DD-RSH-CAM's by our DFT code. DD-RSH-CAM's share of exact exchange falls from 100% at short range to 36% at long range, which is the inverse of the crystal's electronic permittivity, and is half way between at 0.3 Å.", "As the Fermi level rises through the gap, the defect's charge goes from +2 to 0. (+2/0) lies 4.32 eV above the valence-band top and 4.12 eV below the conduction-band bottom. It takes more than one electron at once, but there the charge +1 lies 0.04 eV higher, so near that a negative U isn't shown. No negative state was found to be stable in the gap.", "Counting from the valence-band top, the study from r²SCAN's energies, in HSE06's gap of 6.0 eV, has (+2/+1) at 2.53 eV; (+1/0) at 2.54 eV. That puts (+2/+1) 3.47 eV and (+1/0) 3.45 eV below HSE06's conduction-band bottom.", "At a charge of +2, its 2 nearest Si (at first 1.65 Å away) move by 0.4 to 0.9 Å outwards. At a charge of 0, its 2 nearest Si (at first 1.65 Å away) move about 0.2 Å inwards.", "No run was made at a negative charge, since the search stops where PBEsol shows no level of the defect's own for more electrons, so such a state isn't ruled out."]}, "run_times": {"this_property": ["Our DFT code, r²SCAN DFPT permittivity and Born charges with their ground state (28 atoms, 48 k-points, further k-points of its own for the field's response): 97 s on 4 vCPUs (Intel Xeon Platinum 8488C).", "Our DFT code, RPA@r²SCAN dielectric matrix at one q-point with its ground state (28 atoms, 4 k-points, 1,506 empty bands, 150 eV screening cutoff): 44 s on 16 vCPUs (AMD EPYC).", "Our DFT code, DD-RSH-CAM single point (28 atoms, 18 k-points): 53 s on 16 vCPUs (AMD EPYC).", "Our DFT code, DD-RSH-CAM's screened stand-in single point with band energies (28 atoms, 18 k-points, bands at 1 k-point): 70 s on 16 vCPUs (AMD EPYC).", "Our DFT code, r²SCAN single point (28 atoms, 48 k-points): 13 s on 4 vCPUs (AMD EPYC).", "Our DFT code, HSE06 single point with band energies (28 atoms, 18 k-points, bands at 1 k-point): 77 s on 16 vCPUs (AMD EPYC).", "Our DFT code, r²SCAN single point with band energies (28 atoms, 75 k-points, bands at 4 k-points): 19 s on 4 vCPUs (AMD EPYC).", "Our DFT code, r²SCAN DFPT Γ-point phonons, permittivity and Born charges with their ground state (28 atoms, 48 k-points, further k-points of its own for the field's response): 85 s on 16 vCPUs (AMD EPYC).", "pydefect, finite-size charge corrections, 9 runs: 2 to 3 s each on 4 vCPUs, summing to 21 s.", "Its runs, timed or not, include those on the perfect crystal, and the semilocal search for the defect's structures."]}}